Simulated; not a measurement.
{"material": "amorphous Ti₅₉Hf₄₁ oxide", "family": "amorphous high-κ oxides", "design": {"base": "Hf", "second": "Ti", "second_percent": 59, "third": null, "third_percent": 0, "fourth": null, "fourth_percent": 0, "nitrogen": 0}, "nominal_atomic_percent": {"Hf": 13.67, "O": 66.67, "Ti": 19.67}, "method": "One cell of this glass, which learned potentials quenched from the melt and DFT then relaxed. One cell's values scatter about the glass's. Springs kept the hot anions from pairing. So fast a quench leaves more disorder than a real glass has, and the composition may really crystallise or unmix. VASP then calculated the cells in r²SCAN+rVV10 at one k-point, without spin. A cell counts as relaxed if no force is over 0.15 eV/Å. A learned potential proposes how the ions follow a strain or a field, and directions in which it slides are pinned. That can leave one cell's modulus a fifth too high. The moduli are Voigt's averages, an upper bound. Neighbours are counted within 1.32 times the cation's usual distance to its three nearest anions, and their means are over the cations. The mean bond length averages each kind of bond's median. The formation energy is from the elements' crystals and molecules, whose runs had their own cutoff and k-meshes, with no correction. The electrons' responses are plain r²SCAN's. The spectrum is of independent electrons on a finer mesh, with the empty bands raised by HSE06's shift. Tauc's line is fitted where α is 30,000 to 200,000 per cm, and no gap is given where it ends well below the cells' lowest transitions. The index is at 633 nm, from ε∞ in a finite field, with that spectrum's dispersion.", "check_against_measurements": {"summary": "Against measurements on dense films and bulk glasses of oxides and oxynitrides, this method's mean error, and its root-mean-square error in a change, were: density 1% low and 5% (45 cases); Young's modulus 18% low and 21% (29 cases); index 1% high and 3% (34 cases); dielectric constant κ 3% low and 37% (76 cases); Tauc gap 13% low and 23% (31 cases, and 1 with no value). Over amorphous materials of all sorts, they were 1% high and 2% for 50 bond lengths, and 1% high and 13% for 53 coordination numbers. No formation energy or thermal conductivity was compared.", "properties": {"density": {"bar": "met", "least_change_taken_as_resolved": "12%"}, "Young's modulus": {"bar": "missed, with an error in a change of 21% (23% among films), against a bar of 11% and 64% for predicting no change", "least_change_taken_as_resolved": "26%"}, "refractive index": {"bar": "missed, with an error in a change of 4.1% among films, against a bar of 3.5% and 19% for predicting no change", "least_change_taken_as_resolved": "7%"}, "dielectric constant κ": {"bar": "missed, with an error in a change of 37% (45% among films), against a bar of 15% and 90% for predicting no change", "least_change_taken_as_resolved": "57%"}, "Tauc gap": {"bar": "missed, with an error in a change of 23%, against a bar of 9% and 39% for predicting no change", "least_change_taken_as_resolved": "26%"}, "mean bond length": {"bar": "missed, with an error in a change of 2.7% among films, against a bar of 2% and 22% for predicting no change", "least_change_taken_as_resolved": "4%"}, "mean coordination number": {"bar": "missed, with an error in a change of 13% (15% among films), against a bar of 10% and 69% for predicting no change", "least_change_taken_as_resolved": "17%"}}}, "atoms_in_the_cell": {"Hf": 13, "O": 66, "Ti": 20}, "density_g_per_cm3": 6.358, "youngs_modulus_gpa": 156.066, "mean_coordination": 6.152, "mean_bond_length_angstrom": 2.03, "formation_energy_ev_per_atom": -3.464, "bulk_modulus_gpa": 129.911, "shear_modulus_gpa": 60.036, "failures": [], "structure_from_the_learned_potential": {"cubic_cell_side_angstrom": 10.435, "positions_angstrom": {"Hf": [[9.703, 0.87, 6.267], [2.402, 1.134, 8.232], [5.582, 6.591, 9.731], [4.972, 0.845, 1.305], [7.264, 3.191, 0.96], [9.149, 9.133, 4.096], [7.391, 0.607, 9.184], [8.261, 6.079, 2.379], [2.962, 8.968, 10.248], [0.636, 7.784, 1.83], [5.177, 5.638, 3.018], [10.073, 5.744, 9.925], [2.736, 5.211, 0.837]], "O": [[7.543, 2.835, 4.663], [3.403, 0.548, 10.019], [6.853, 1.673, 2.337], [10.144, 2.01, 2.05], [6.92, 6.466, 3.877], [9.487, 9.573, 7.44], [9.238, 7.231, 0.909], [8.844, 4.633, 0.924], [0.351, 5.295, 5.632], [6.572, 4.448, 9.768], [9.162, 4.393, 8.585], [3.021, 2.617, 5.082], [9.769, 9.502, 2.154], [7.429, 8.913, 2.983], [1.882, 7.339, 3.497], [4.403, 5.295, 8.575], [2.737, 7.365, 1.218], [4.242, 9.362, 1.449], [0.329, 8.639, 5.471], [9.676, 7.312, 8.539], [5.05, 4.576, 4.743], [1.786, 9.553, 1.944], [4.703, 5.759, 0.919], [4.445, 8.137, 9.249], [0.068, 0.34, 4.249], [5.467, 7.752, 6.404], [7.044, 9.125, 8.176], [4.942, 0.425, 3.36], [2.279, 7.401, 6.217], [0.283, 3.625, 10.347], [4.718, 7.583, 3.592], [3.37, 3.655, 9.951], [7.158, 6.522, 8.321], [1.133, 3.655, 3.791], [6.832, 7.352, 0.843], [6.72, 4.644, 2.226], [9.769, 7.191, 3.51], [0.741, 5.701, 1.374], [8.197, 0.358, 4.965], [5.852, 0.756, 7.931], [0.915, 8.328, 10.268], [8.867, 9.691, 10.044], [10.053, 2.828, 5.794], [3.643, 10.406, 6.725], [3.811, 2.644, 7.788], [8.032, 5.135, 6.195], [2.435, 1.231, 3.184], [1.288, 3.018, 7.909], [8.069, 8.068, 5.64], [2.838, 4.631, 6.444], [4.413, 2.69, 2.052], [1.963, 9.374, 8.29], [5.264, 1.868, 5.323], [0.538, 0.862, 9.25], [6.051, 3.644, 7.375], [1.258, 0.644, 6.526], [6.592, 10.153, 0.495], [1.934, 3.382, 1.535], [3.239, 5.032, 2.872], [5.974, 9.882, 5.341], [1.657, 5.641, 9.331], [2.924, 9.485, 4.547], [8.529, 2.076, 10.252], [8.685, 1.645, 7.826], [5.889, 2.077, 10.215], [9.274, 4.57, 3.328]], "Ti": [[10.005, 2.57, 9.131], [8.812, 4.014, 5.02], [3.697, 0.777, 4.666], [6.234, 7.994, 4.86], [6.678, 1.241, 4.206], [8.267, 7.97, 7.487], [2.963, 3.147, 3.035], [0.72, 0.565, 2.633], [3.316, 8.557, 2.876], [5.428, 9.658, 7.072], [5.048, 3.424, 9.077], [4.592, 3.496, 6.026], [7.814, 8.892, 1.142], [2.054, 9.176, 6.339], [0.945, 6.95, 5.018], [2.617, 4.445, 8.286], [0.111, 3.755, 1.971], [1.321, 3.709, 5.593], [7.491, 4.766, 7.875], [10.391, 9.38, 9.083]]}}, "structure_relaxed_by_dft": {"cubic_cell_side_angstrom": 10.422, "positions_angstrom": {"Hf": [[9.674, 0.884, 6.244], [2.4, 1.15, 8.218], [5.596, 6.587, 9.725], [4.959, 0.837, 1.281], [7.26, 3.187, 0.958], [9.132, 9.105, 4.09], [7.398, 0.605, 9.159], [8.25, 6.076, 2.364], [2.949, 8.952, 10.231], [0.63, 7.768, 1.833], [5.175, 5.627, 3.0], [10.062, 5.741, 9.906], [2.728, 5.209, 0.844]], "O": [[7.541, 2.818, 4.658], [3.403, 0.549, 9.998], [6.849, 1.668, 2.331], [10.123, 2.008, 2.056], [6.908, 6.47, 3.858], [9.427, 9.587, 7.43], [9.222, 7.218, 0.891], [8.834, 4.626, 0.918], [0.359, 5.286, 5.642], [6.565, 4.445, 9.765], [9.165, 4.402, 8.567], [3.026, 2.602, 5.086], [9.751, 9.484, 2.148], [7.41, 8.911, 2.973], [1.872, 7.345, 3.494], [4.409, 5.301, 8.562], [2.738, 7.36, 1.225], [4.239, 9.343, 1.431], [0.312, 8.612, 5.482], [9.688, 7.342, 8.516], [5.053, 4.544, 4.71], [1.788, 9.547, 1.93], [4.694, 5.75, 0.91], [4.449, 8.132, 9.234], [0.059, 0.321, 4.247], [5.456, 7.708, 6.412], [7.013, 9.092, 8.193], [4.922, 0.417, 3.343], [2.276, 7.389, 6.218], [0.295, 3.635, 10.329], [4.698, 7.572, 3.594], [3.364, 3.663, 9.935], [7.173, 6.509, 8.327], [1.139, 3.651, 3.799], [6.819, 7.339, 0.85], [6.717, 4.63, 2.224], [9.743, 7.177, 3.496], [0.738, 5.694, 1.374], [8.169, 0.339, 4.963], [5.86, 0.749, 7.893], [0.91, 8.31, 10.262], [8.864, 9.679, 10.024], [10.035, 2.829, 5.783], [3.626, 10.405, 6.737], [3.819, 2.644, 7.776], [8.03, 5.142, 6.183], [2.421, 1.231, 3.184], [1.3, 3.026, 7.881], [8.046, 8.06, 5.627], [2.856, 4.625, 6.432], [4.412, 2.683, 2.049], [1.949, 9.364, 8.286], [5.267, 1.852, 5.32], [0.532, 0.867, 9.227], [6.049, 3.644, 7.371], [1.241, 0.635, 6.521], [6.59, 10.146, 0.488], [1.941, 3.377, 1.533], [3.229, 5.031, 2.868], [5.917, 9.849, 5.347], [1.655, 5.644, 9.319], [2.912, 9.476, 4.556], [8.529, 2.059, 10.243], [8.666, 1.679, 7.811], [5.89, 2.068, 10.192], [9.263, 4.561, 3.318]], "Ti": [[9.989, 2.555, 9.129], [8.799, 4.009, 5.004], [3.7, 0.775, 4.67], [6.204, 7.974, 4.862], [6.665, 1.223, 4.188], [8.246, 7.966, 7.469], [2.966, 3.147, 3.039], [0.716, 0.562, 2.63], [3.317, 8.555, 2.867], [5.399, 9.624, 7.095], [5.044, 3.426, 9.069], [4.603, 3.479, 6.015], [7.811, 8.889, 1.14], [2.037, 9.175, 6.335], [0.954, 6.938, 5.022], [2.629, 4.461, 8.276], [0.115, 3.753, 1.969], [1.333, 3.703, 5.607], [7.497, 4.759, 7.858], [10.376, 9.335, 9.052]]}}, "run_times": ["melt and quench on the learned potential PET-MAD-S 1.6 (with VASP's single points, to correct its pressure), 6 runs (99 to 102 atoms): 6,593 to 8,088 s each on 4 vCPUs (AMD EPYC).", "r²SCAN+rVV10 relaxation in VASP, 6 runs (99 to 102 atoms): 494 to 1,477 s each on 16 vCPUs (AMD EPYC, Intel Xeon).", "r²SCAN response to a field in VASP, 4 runs (102 atoms): 988 to 2,543 s each on 16 vCPUs (AMD EPYC, Intel Xeon).", "r²SCAN+rVV10 force constants in VASP, 4 runs (102 atoms): 805 to 2,601 s each on 16 vCPUs (AMD EPYC, Intel Xeon).", "r²SCAN+rVV10 elastic constants in VASP, 6 runs (99 to 102 atoms): 1,392 to 2,574 s each on 16 vCPUs (AMD EPYC).", "HSE06 levels in VASP, 4 runs (102 atoms): 330 to 488 s each on 16 vCPUs (AMD EPYC).", "r²SCAN optical spectrum in VASP, 4 runs (102 atoms): 665 to 851 s each on 16 vCPUs (AMD EPYC, Intel Xeon)."]}